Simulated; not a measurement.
{"series": "on several surfaces: SiMe₄ binds at X–H and loses Me as CH₄", "what_changes": "the surface", "about": "These values are gathered from the members' own records, and the series may have further members that aren't given here. A pair of members is compared in the methods that have both. The methods disagree on it if two put it in opposite orders, each by more than any stated margin, and it's otherwise too close to tell if one is within that margin. Signs are counted likewise. A percentage is null where the mean size is within the margin. Agreement between methods doesn't show that they're right.", "quantities": [{"quantity": "the barrier from the lowest earlier minimum on the surface to the saddle, in eV", "methods_and_checks": [{"for": ["amorphous SiO₂ with 4.1 OH per nm²", "α-cristobalite SiO₂(101) with 4.9 single silanols per nm²", "β-Si₃N₄(0001) with 6.0 NH₂ and 6.0 NH per nm²"], "about": "Plane-wave PAW DFT on slabs in VASP 6.6.1, with no zero-point terms. A learned potential proposed the structures, r²SCAN+rVV10 converged them, and any other method is a single point on those. This sort of step missed our check against measurements. Against 4 measured apparent activation energies, of silanes with silica's OH and of water with Al–CH₃, with zero-point terms added, r²SCAN+rVV10 was off by 0.27 eV on average (31% of their mean size), and too low in 2. On the same structures the error was 0.26 eV (30%) in HSE06-D3(BJ), 0.28 eV (33%) in rev-vdW-DF2, 0.48 eV (56%) in RPBE. Of 5 differences over 0.3 eV between those cases, r²SCAN+rVV10 had the right sign in 3, and was off by 0.45 eV (55%) on average. One reference was measured in supercritical CO₂, and one is our slope through two measured rates. No barrier of a metal precursor, or on a nitride, was checked. As a rough test of energies, one molecule's ligand exchanges in r²SCAN+rVV10 released this share of a whole cycle's measured heat, which includes the film's condensation: 72% for Al₂O₃. These checks, and any counts of repeated searches, are from calculations in our DFT code, another code. On our DFT code's structures for 81 cases, VASP's barriers and energies differed from that code's by a mean 0.016 eV in r²SCAN+rVV10 (1.4% of their mean size), by 0.009 eV or less in HSE06-D3(BJ) and RPBE (under 1%), and by 0.031 eV in rev-vdW-DF2 (3%). In the 38 quickest of 64 cases that were repeated whole, r²SCAN+rVV10's values differed by a median 0.013 eV (1%). But three of those searches ended with another path or site, and had values up to fourfold, or 1.5 eV, apart. RPBE has no dispersion term, so can put a state that dispersion binds, as it does a large adsorbed molecule, far too high. The methods' agreement is therefore also counted without it. A value “on a cluster” is a hybrid's on the slab, corrected to the named method on a cluster that is cut from it, and so isn't independent of that hybrid's."}, {"for": ["hydroxylated α-Al₂O₃(0001), with 15.3 bridging OH per nm²"], "about": "Plane-wave PAW DFT on slabs in VASP 6.6.1, with no zero-point terms. A learned potential proposed the structures, r²SCAN+rVV10 converged them, and any other method is a single point on those. This sort of step missed our check against measurements. Against 4 measured apparent activation energies, of silanes with silica's OH and of water with Al–CH₃, with zero-point terms added, r²SCAN+rVV10 was off by 0.27 eV on average (31% of their mean size), and too low in 2. On the same structures the error was 0.26 eV (30%) in HSE06-D3(BJ), 0.28 eV (33%) in rev-vdW-DF2, 0.48 eV (56%) in RPBE. Of 5 differences over 0.3 eV between those cases, r²SCAN+rVV10 had the right sign in 3, and was off by 0.45 eV (55%) on average. One reference was measured in supercritical CO₂, and one is our slope through two measured rates. No barrier of a metal precursor, or on a nitride, was checked. As a rough test of energies, one molecule's ligand exchanges in r²SCAN+rVV10 released this share of a whole cycle's measured heat, which includes the film's condensation: 72% for Al₂O₃. These checks, and any counts of repeated searches, are from calculations in our DFT code, another code. On our DFT code's structures for 81 cases, VASP's barriers and energies differed from that code's by a mean 0.016 eV in r²SCAN+rVV10 (1.4% of their mean size), by 0.009 eV or less in HSE06-D3(BJ) and RPBE (under 1%), and by 0.031 eV in rev-vdW-DF2 (3%). In the 38 quickest of 64 cases that were repeated whole, r²SCAN+rVV10's values differed by a median 0.013 eV (1%). But three of those searches ended with another path or site, and had values up to fourfold, or 1.5 eV, apart. RPBE has no dispersion term, so can put a state that dispersion binds, as it does a large adsorbed molecule, far too high. The methods' agreement is therefore also counted without it."}], "members": [{"member": "amorphous SiO₂ with 4.1 OH per nm²", "note": "It lies at whichever site of one amorphous patch its own search chose, so a difference from another member can be that of their sites.", "r²SCAN+rVV10": 1.57, "CCSD(T) on a cluster": 1.79, "HSE06-D3(BJ)": 1.71, "rev-vdW-DF2": 1.38, "RPBE": 1.49, "ωB97M-V on a cluster": 1.67}, {"member": "hydroxylated α-Al₂O₃(0001), with 15.3 bridging OH per nm²", "r²SCAN+rVV10": 2.36, "HSE06-D3(BJ)": 2.37, "rev-vdW-DF2": 2.29, "RPBE": 3.14}, {"member": "α-cristobalite SiO₂(101) with 4.9 single silanols per nm²", "r²SCAN+rVV10": 1.8, "CCSD(T) on a cluster": 2.01, "HSE06-D3(BJ)": 1.91, "rev-vdW-DF2": 1.69, "RPBE": 2.07, "ωB97M-V on a cluster": 1.91}, {"member": "β-Si₃N₄(0001) with 6.0 NH₂ and 6.0 NH per nm²", "r²SCAN+rVV10": 2.35, "CCSD(T) on a cluster": 2.45, "HSE06-D3(BJ)": 2.33, "rev-vdW-DF2": 2.33, "RPBE": 3.01, "ωB97M-V on a cluster": 2.42}], "agreement": {"margin": 0.03, "all methods but CCSD(T) on a cluster and RPBE and ωB97M-V on a cluster": {"on_each_member's_sign": {"agree": 4, "disagree": 0}, "on_each_pair's_order": {"agree": 5, "disagree": 1}}, "all methods": {"on_each_member's_sign": {"agree": 4, "disagree": 0}, "on_each_pair's_order": {"agree": 5, "disagree": 1}}, "HSE06-D3(BJ) against r²SCAN+rVV10": {"on_each_member's_sign": {"agree": 4, "disagree": 0}, "on_each_pair's_order": {"agree": 5, "disagree": 0, "too_close_to_tell": 1}, "mean_difference": 0.06, "mean_absolute_difference_as_percent_of_the_mean_size": 3.5, "mean_absolute_difference_in_changes_between_members_as_percent_of_their_mean_size": 19.9}, "rev-vdW-DF2 against r²SCAN+rVV10": {"on_each_member's_sign": {"agree": 4, "disagree": 0}, "on_each_pair's_order": {"agree": 5, "disagree": 0, "too_close_to_tell": 1}, "mean_difference": -0.0975, "mean_absolute_difference_as_percent_of_the_mean_size": 4.8, "mean_absolute_difference_in_changes_between_members_as_percent_of_their_mean_size": 18.8}, "RPBE against r²SCAN+rVV10": {"on_each_member's_sign": {"agree": 4, "disagree": 0}, "on_each_pair's_order": {"agree": 5, "disagree": 0, "too_close_to_tell": 1}, "mean_difference": 0.407, "mean_absolute_difference_as_percent_of_the_mean_size": 22.2, "mean_absolute_difference_in_changes_between_members_as_percent_of_their_mean_size": 101.7}, "CCSD(T) on a cluster against r²SCAN+rVV10": {"on_each_member's_sign": {"agree": 3, "disagree": 0}, "on_each_pair's_order": {"agree": 3, "disagree": 0}, "mean_difference": 0.177, "mean_absolute_difference_as_percent_of_the_mean_size": 9.3, "mean_absolute_difference_in_changes_between_members_as_percent_of_their_mean_size": 15.4}, "ωB97M-V on a cluster against r²SCAN+rVV10": {"on_each_member's_sign": {"agree": 3, "disagree": 0}, "on_each_pair's_order": {"agree": 3, "disagree": 0}, "mean_difference": 0.0933, "mean_absolute_difference_as_percent_of_the_mean_size": 4.9, "mean_absolute_difference_in_changes_between_members_as_percent_of_their_mean_size": 5.1}}}, {"quantity": "the largest rise on the whole way from the reactants to the products, any desorption included, in eV", "methods_and_checks": [{"for": ["amorphous SiO₂ with 4.1 OH per nm²", "α-cristobalite SiO₂(101) with 4.9 single silanols per nm²", "β-Si₃N₄(0001) with 6.0 NH₂ and 6.0 NH per nm²"], "about": "Plane-wave PAW DFT on slabs in VASP 6.6.1, with no zero-point terms. A learned potential proposed the structures, r²SCAN+rVV10 converged them, and any other method is a single point on those. This sort of step missed our check against measurements. Against 4 measured apparent activation energies, of silanes with silica's OH and of water with Al–CH₃, with zero-point terms added, r²SCAN+rVV10 was off by 0.27 eV on average (31% of their mean size), and too low in 2. On the same structures the error was 0.26 eV (30%) in HSE06-D3(BJ), 0.28 eV (33%) in rev-vdW-DF2, 0.48 eV (56%) in RPBE. Of 5 differences over 0.3 eV between those cases, r²SCAN+rVV10 had the right sign in 3, and was off by 0.45 eV (55%) on average. One reference was measured in supercritical CO₂, and one is our slope through two measured rates. No barrier of a metal precursor, or on a nitride, was checked. As a rough test of energies, one molecule's ligand exchanges in r²SCAN+rVV10 released this share of a whole cycle's measured heat, which includes the film's condensation: 72% for Al₂O₃. These checks, and any counts of repeated searches, are from calculations in our DFT code, another code. On our DFT code's structures for 81 cases, VASP's barriers and energies differed from that code's by a mean 0.016 eV in r²SCAN+rVV10 (1.4% of their mean size), by 0.009 eV or less in HSE06-D3(BJ) and RPBE (under 1%), and by 0.031 eV in rev-vdW-DF2 (3%). In the 38 quickest of 64 cases that were repeated whole, r²SCAN+rVV10's values differed by a median 0.013 eV (1%). But three of those searches ended with another path or site, and had values up to fourfold, or 1.5 eV, apart. RPBE has no dispersion term, so can put a state that dispersion binds, as it does a large adsorbed molecule, far too high. The methods' agreement is therefore also counted without it. A value “on a cluster” is a hybrid's on the slab, corrected to the named method on a cluster that is cut from it, and so isn't independent of that hybrid's."}, {"for": ["hydroxylated α-Al₂O₃(0001), with 15.3 bridging OH per nm²"], "about": "Plane-wave PAW DFT on slabs in VASP 6.6.1, with no zero-point terms. A learned potential proposed the structures, r²SCAN+rVV10 converged them, and any other method is a single point on those. This sort of step missed our check against measurements. Against 4 measured apparent activation energies, of silanes with silica's OH and of water with Al–CH₃, with zero-point terms added, r²SCAN+rVV10 was off by 0.27 eV on average (31% of their mean size), and too low in 2. On the same structures the error was 0.26 eV (30%) in HSE06-D3(BJ), 0.28 eV (33%) in rev-vdW-DF2, 0.48 eV (56%) in RPBE. Of 5 differences over 0.3 eV between those cases, r²SCAN+rVV10 had the right sign in 3, and was off by 0.45 eV (55%) on average. One reference was measured in supercritical CO₂, and one is our slope through two measured rates. No barrier of a metal precursor, or on a nitride, was checked. As a rough test of energies, one molecule's ligand exchanges in r²SCAN+rVV10 released this share of a whole cycle's measured heat, which includes the film's condensation: 72% for Al₂O₃. These checks, and any counts of repeated searches, are from calculations in our DFT code, another code. On our DFT code's structures for 81 cases, VASP's barriers and energies differed from that code's by a mean 0.016 eV in r²SCAN+rVV10 (1.4% of their mean size), by 0.009 eV or less in HSE06-D3(BJ) and RPBE (under 1%), and by 0.031 eV in rev-vdW-DF2 (3%). In the 38 quickest of 64 cases that were repeated whole, r²SCAN+rVV10's values differed by a median 0.013 eV (1%). But three of those searches ended with another path or site, and had values up to fourfold, or 1.5 eV, apart. RPBE has no dispersion term, so can put a state that dispersion binds, as it does a large adsorbed molecule, far too high. The methods' agreement is therefore also counted without it."}], "members": [{"member": "amorphous SiO₂ with 4.1 OH per nm²", "note": "It lies at whichever site of one amorphous patch its own search chose, so a difference from another member can be that of their sites.", "r²SCAN+rVV10": 1.57, "CCSD(T) on a cluster": 1.79, "HSE06-D3(BJ)": 1.71, "rev-vdW-DF2": 1.38, "RPBE": 1.86, "ωB97M-V on a cluster": 1.67}, {"member": "hydroxylated α-Al₂O₃(0001), with 15.3 bridging OH per nm²", "r²SCAN+rVV10": 2.36, "HSE06-D3(BJ)": 2.37, "rev-vdW-DF2": 2.3, "RPBE": 3.36}, {"member": "α-cristobalite SiO₂(101) with 4.9 single silanols per nm²", "r²SCAN+rVV10": 1.8, "CCSD(T) on a cluster": 2.01, "HSE06-D3(BJ)": 1.91, "rev-vdW-DF2": 1.69, "RPBE": 2.3, "ωB97M-V on a cluster": 1.91}, {"member": "β-Si₃N₄(0001) with 6.0 NH₂ and 6.0 NH per nm²", "r²SCAN+rVV10": 2.35, "CCSD(T) on a cluster": 2.45, "HSE06-D3(BJ)": 2.33, "rev-vdW-DF2": 2.33, "RPBE": 3.19, "ωB97M-V on a cluster": 2.42}], "agreement": {"margin": 0.03, "all methods but CCSD(T) on a cluster and RPBE and ωB97M-V on a cluster": {"on_each_member's_sign": {"agree": 4, "disagree": 0}, "on_each_pair's_order": {"agree": 5, "disagree": 0, "too_close_to_tell": 1}}, "all methods": {"on_each_member's_sign": {"agree": 4, "disagree": 0}, "on_each_pair's_order": {"agree": 5, "disagree": 0, "too_close_to_tell": 1}}, "HSE06-D3(BJ) against r²SCAN+rVV10": {"on_each_member's_sign": {"agree": 4, "disagree": 0}, "on_each_pair's_order": {"agree": 5, "disagree": 0, "too_close_to_tell": 1}, "mean_difference": 0.06, "mean_absolute_difference_as_percent_of_the_mean_size": 3.5, "mean_absolute_difference_in_changes_between_members_as_percent_of_their_mean_size": 19.9}, "rev-vdW-DF2 against r²SCAN+rVV10": {"on_each_member's_sign": {"agree": 4, "disagree": 0}, "on_each_pair's_order": {"agree": 5, "disagree": 0, "too_close_to_tell": 1}, "mean_difference": -0.095, "mean_absolute_difference_as_percent_of_the_mean_size": 4.7, "mean_absolute_difference_in_changes_between_members_as_percent_of_their_mean_size": 19.2}, "RPBE against r²SCAN+rVV10": {"on_each_member's_sign": {"agree": 4, "disagree": 0}, "on_each_pair's_order": {"agree": 5, "disagree": 0, "too_close_to_tell": 1}, "mean_difference": 0.657, "mean_absolute_difference_as_percent_of_the_mean_size": 32.5, "mean_absolute_difference_in_changes_between_members_as_percent_of_their_mean_size": 84.6}, "CCSD(T) on a cluster against r²SCAN+rVV10": {"on_each_member's_sign": {"agree": 3, "disagree": 0}, "on_each_pair's_order": {"agree": 3, "disagree": 0}, "mean_difference": 0.177, "mean_absolute_difference_as_percent_of_the_mean_size": 9.3, "mean_absolute_difference_in_changes_between_members_as_percent_of_their_mean_size": 15.4}, "ωB97M-V on a cluster against r²SCAN+rVV10": {"on_each_member's_sign": {"agree": 3, "disagree": 0}, "on_each_pair's_order": {"agree": 3, "disagree": 0}, "mean_difference": 0.0933, "mean_absolute_difference_as_percent_of_the_mean_size": 4.9, "mean_absolute_difference_in_changes_between_members_as_percent_of_their_mean_size": 5.1}}}, {"quantity": "the saddle's energy from the gas, in eV", "methods_and_checks": [{"for": ["amorphous SiO₂ with 4.1 OH per nm²", "α-cristobalite SiO₂(101) with 4.9 single silanols per nm²", "β-Si₃N₄(0001) with 6.0 NH₂ and 6.0 NH per nm²"], "about": "Plane-wave PAW DFT on slabs in VASP 6.6.1, with no zero-point terms. A learned potential proposed the structures, r²SCAN+rVV10 converged them, and any other method is a single point on those. This sort of step missed our check against measurements. Against 4 measured apparent activation energies, of silanes with silica's OH and of water with Al–CH₃, with zero-point terms added, r²SCAN+rVV10 was off by 0.27 eV on average (31% of their mean size), and too low in 2. On the same structures the error was 0.26 eV (30%) in HSE06-D3(BJ), 0.28 eV (33%) in rev-vdW-DF2, 0.48 eV (56%) in RPBE. Of 5 differences over 0.3 eV between those cases, r²SCAN+rVV10 had the right sign in 3, and was off by 0.45 eV (55%) on average. One reference was measured in supercritical CO₂, and one is our slope through two measured rates. No barrier of a metal precursor, or on a nitride, was checked. As a rough test of energies, one molecule's ligand exchanges in r²SCAN+rVV10 released this share of a whole cycle's measured heat, which includes the film's condensation: 72% for Al₂O₃. These checks, and any counts of repeated searches, are from calculations in our DFT code, another code. On our DFT code's structures for 81 cases, VASP's barriers and energies differed from that code's by a mean 0.016 eV in r²SCAN+rVV10 (1.4% of their mean size), by 0.009 eV or less in HSE06-D3(BJ) and RPBE (under 1%), and by 0.031 eV in rev-vdW-DF2 (3%). In the 38 quickest of 64 cases that were repeated whole, r²SCAN+rVV10's values differed by a median 0.013 eV (1%). But three of those searches ended with another path or site, and had values up to fourfold, or 1.5 eV, apart. RPBE has no dispersion term, so can put a state that dispersion binds, as it does a large adsorbed molecule, far too high. The methods' agreement is therefore also counted without it. A value “on a cluster” is a hybrid's on the slab, corrected to the named method on a cluster that is cut from it, and so isn't independent of that hybrid's."}, {"for": ["hydroxylated α-Al₂O₃(0001), with 15.3 bridging OH per nm²"], "about": "Plane-wave PAW DFT on slabs in VASP 6.6.1, with no zero-point terms. A learned potential proposed the structures, r²SCAN+rVV10 converged them, and any other method is a single point on those. This sort of step missed our check against measurements. Against 4 measured apparent activation energies, of silanes with silica's OH and of water with Al–CH₃, with zero-point terms added, r²SCAN+rVV10 was off by 0.27 eV on average (31% of their mean size), and too low in 2. On the same structures the error was 0.26 eV (30%) in HSE06-D3(BJ), 0.28 eV (33%) in rev-vdW-DF2, 0.48 eV (56%) in RPBE. Of 5 differences over 0.3 eV between those cases, r²SCAN+rVV10 had the right sign in 3, and was off by 0.45 eV (55%) on average. One reference was measured in supercritical CO₂, and one is our slope through two measured rates. No barrier of a metal precursor, or on a nitride, was checked. As a rough test of energies, one molecule's ligand exchanges in r²SCAN+rVV10 released this share of a whole cycle's measured heat, which includes the film's condensation: 72% for Al₂O₃. These checks, and any counts of repeated searches, are from calculations in our DFT code, another code. On our DFT code's structures for 81 cases, VASP's barriers and energies differed from that code's by a mean 0.016 eV in r²SCAN+rVV10 (1.4% of their mean size), by 0.009 eV or less in HSE06-D3(BJ) and RPBE (under 1%), and by 0.031 eV in rev-vdW-DF2 (3%). In the 38 quickest of 64 cases that were repeated whole, r²SCAN+rVV10's values differed by a median 0.013 eV (1%). But three of those searches ended with another path or site, and had values up to fourfold, or 1.5 eV, apart. RPBE has no dispersion term, so can put a state that dispersion binds, as it does a large adsorbed molecule, far too high. The methods' agreement is therefore also counted without it."}], "members": [{"member": "amorphous SiO₂ with 4.1 OH per nm²", "note": "It lies at whichever site of one amorphous patch its own search chose, so a difference from another member can be that of their sites.", "r²SCAN+rVV10": 0.95, "CCSD(T) on a cluster": 1.1, "HSE06-D3(BJ)": 0.99, "rev-vdW-DF2": 0.79, "RPBE": 1.86, "ωB97M-V on a cluster": 0.98}, {"member": "hydroxylated α-Al₂O₃(0001), with 15.3 bridging OH per nm²", "r²SCAN+rVV10": 1.92, "HSE06-D3(BJ)": 1.84, "rev-vdW-DF2": 1.89, "RPBE": 3.36}, {"member": "α-cristobalite SiO₂(101) with 4.9 single silanols per nm²", "r²SCAN+rVV10": 1.37, "CCSD(T) on a cluster": 1.55, "HSE06-D3(BJ)": 1.42, "rev-vdW-DF2": 1.3, "RPBE": 2.3, "ωB97M-V on a cluster": 1.44}, {"member": "β-Si₃N₄(0001) with 6.0 NH₂ and 6.0 NH per nm²", "r²SCAN+rVV10": 1.91, "CCSD(T) on a cluster": 1.98, "HSE06-D3(BJ)": 1.86, "rev-vdW-DF2": 1.94, "RPBE": 3.19, "ωB97M-V on a cluster": 1.96}], "agreement": {"margin": 0.03, "all methods but CCSD(T) on a cluster and RPBE and ωB97M-V on a cluster": {"on_each_member's_sign": {"agree": 4, "disagree": 0}, "on_each_pair's_order": {"agree": 5, "disagree": 0, "too_close_to_tell": 1}}, "all methods": {"on_each_member's_sign": {"agree": 4, "disagree": 0}, "on_each_pair's_order": {"agree": 5, "disagree": 1}}, "HSE06-D3(BJ) against r²SCAN+rVV10": {"on_each_member's_sign": {"agree": 4, "disagree": 0}, "on_each_pair's_order": {"agree": 5, "disagree": 0, "too_close_to_tell": 1}, "mean_difference": -0.01, "mean_absolute_difference_as_percent_of_the_mean_size": 3.6, "mean_absolute_difference_in_changes_between_members_as_percent_of_their_mean_size": 13.9}, "rev-vdW-DF2 against r²SCAN+rVV10": {"on_each_member's_sign": {"agree": 4, "disagree": 0}, "on_each_pair's_order": {"agree": 5, "disagree": 0, "too_close_to_tell": 1}, "mean_difference": -0.0575, "mean_absolute_difference_as_percent_of_the_mean_size": 4.7, "mean_absolute_difference_in_changes_between_members_as_percent_of_their_mean_size": 17.7}, "RPBE against r²SCAN+rVV10": {"on_each_member's_sign": {"agree": 4, "disagree": 0}, "on_each_pair's_order": {"agree": 5, "disagree": 0, "too_close_to_tell": 1}, "mean_difference": 1.14, "mean_absolute_difference_as_percent_of_the_mean_size": 74.1, "mean_absolute_difference_in_changes_between_members_as_percent_of_their_mean_size": 56.2}, "CCSD(T) on a cluster against r²SCAN+rVV10": {"on_each_member's_sign": {"agree": 3, "disagree": 0}, "on_each_pair's_order": {"agree": 3, "disagree": 0}, "mean_difference": 0.133, "mean_absolute_difference_as_percent_of_the_mean_size": 9.5, "mean_absolute_difference_in_changes_between_members_as_percent_of_their_mean_size": 11.5}, "ωB97M-V on a cluster against r²SCAN+rVV10": {"on_each_member's_sign": {"agree": 3, "disagree": 0}, "on_each_pair's_order": {"agree": 3, "disagree": 0}, "mean_difference": 0.05, "mean_absolute_difference_as_percent_of_the_mean_size": 3.5, "mean_absolute_difference_in_changes_between_members_as_percent_of_their_mean_size": 4.2}}}, {"quantity": "the adsorption energy, in eV", "methods_and_checks": [{"for": ["amorphous SiO₂ with 4.1 OH per nm²", "α-cristobalite SiO₂(101) with 4.9 single silanols per nm²", "β-Si₃N₄(0001) with 6.0 NH₂ and 6.0 NH per nm²"], "about": "Plane-wave PAW DFT on slabs in VASP 6.6.1, with no zero-point terms. A learned potential proposed the structures, r²SCAN+rVV10 converged them, and any other method is a single point on those. This sort of step missed our check against measurements. Against 4 measured apparent activation energies, of silanes with silica's OH and of water with Al–CH₃, with zero-point terms added, r²SCAN+rVV10 was off by 0.27 eV on average (31% of their mean size), and too low in 2. On the same structures the error was 0.26 eV (30%) in HSE06-D3(BJ), 0.28 eV (33%) in rev-vdW-DF2, 0.48 eV (56%) in RPBE. Of 5 differences over 0.3 eV between those cases, r²SCAN+rVV10 had the right sign in 3, and was off by 0.45 eV (55%) on average. One reference was measured in supercritical CO₂, and one is our slope through two measured rates. No barrier of a metal precursor, or on a nitride, was checked. As a rough test of energies, one molecule's ligand exchanges in r²SCAN+rVV10 released this share of a whole cycle's measured heat, which includes the film's condensation: 72% for Al₂O₃. These checks, and any counts of repeated searches, are from calculations in our DFT code, another code. On our DFT code's structures for 81 cases, VASP's barriers and energies differed from that code's by a mean 0.016 eV in r²SCAN+rVV10 (1.4% of their mean size), by 0.009 eV or less in HSE06-D3(BJ) and RPBE (under 1%), and by 0.031 eV in rev-vdW-DF2 (3%). In the 38 quickest of 64 cases that were repeated whole, r²SCAN+rVV10's values differed by a median 0.013 eV (1%). But three of those searches ended with another path or site, and had values up to fourfold, or 1.5 eV, apart. RPBE has no dispersion term, so can put a state that dispersion binds, as it does a large adsorbed molecule, far too high. The methods' agreement is therefore also counted without it. A value “on a cluster” is a hybrid's on the slab, corrected to the named method on a cluster that is cut from it, and so isn't independent of that hybrid's."}, {"for": ["hydroxylated α-Al₂O₃(0001), with 15.3 bridging OH per nm²"], "about": "Plane-wave PAW DFT on slabs in VASP 6.6.1, with no zero-point terms. A learned potential proposed the structures, r²SCAN+rVV10 converged them, and any other method is a single point on those. This sort of step missed our check against measurements. Against 4 measured apparent activation energies, of silanes with silica's OH and of water with Al–CH₃, with zero-point terms added, r²SCAN+rVV10 was off by 0.27 eV on average (31% of their mean size), and too low in 2. On the same structures the error was 0.26 eV (30%) in HSE06-D3(BJ), 0.28 eV (33%) in rev-vdW-DF2, 0.48 eV (56%) in RPBE. Of 5 differences over 0.3 eV between those cases, r²SCAN+rVV10 had the right sign in 3, and was off by 0.45 eV (55%) on average. One reference was measured in supercritical CO₂, and one is our slope through two measured rates. No barrier of a metal precursor, or on a nitride, was checked. As a rough test of energies, one molecule's ligand exchanges in r²SCAN+rVV10 released this share of a whole cycle's measured heat, which includes the film's condensation: 72% for Al₂O₃. These checks, and any counts of repeated searches, are from calculations in our DFT code, another code. On our DFT code's structures for 81 cases, VASP's barriers and energies differed from that code's by a mean 0.016 eV in r²SCAN+rVV10 (1.4% of their mean size), by 0.009 eV or less in HSE06-D3(BJ) and RPBE (under 1%), and by 0.031 eV in rev-vdW-DF2 (3%). In the 38 quickest of 64 cases that were repeated whole, r²SCAN+rVV10's values differed by a median 0.013 eV (1%). But three of those searches ended with another path or site, and had values up to fourfold, or 1.5 eV, apart. RPBE has no dispersion term, so can put a state that dispersion binds, as it does a large adsorbed molecule, far too high. The methods' agreement is therefore also counted without it."}], "members": [{"member": "amorphous SiO₂ with 4.1 OH per nm²", "note": "It lies at whichever site of one amorphous patch its own search chose, so a difference from another member can be that of their sites.", "r²SCAN+rVV10": -0.62, "CCSD(T) on a cluster": -0.69, "HSE06-D3(BJ)": -0.71, "rev-vdW-DF2": -0.59, "RPBE": 0.37, "ωB97M-V on a cluster": -0.7}, {"member": "hydroxylated α-Al₂O₃(0001), with 15.3 bridging OH per nm²", "r²SCAN+rVV10": -0.44, "HSE06-D3(BJ)": -0.53, "rev-vdW-DF2": -0.4, "RPBE": 0.22}, {"member": "α-cristobalite SiO₂(101) with 4.9 single silanols per nm²", "r²SCAN+rVV10": -0.43, "CCSD(T) on a cluster": -0.47, "HSE06-D3(BJ)": -0.49, "rev-vdW-DF2": -0.39, "RPBE": 0.23, "ωB97M-V on a cluster": -0.47}, {"member": "β-Si₃N₄(0001) with 6.0 NH₂ and 6.0 NH per nm²", "r²SCAN+rVV10": -0.43, "CCSD(T) on a cluster": -0.46, "HSE06-D3(BJ)": -0.48, "rev-vdW-DF2": -0.39, "RPBE": 0.19, "ωB97M-V on a cluster": -0.46}], "agreement": {"margin": 0.03, "all methods but CCSD(T) on a cluster and RPBE and ωB97M-V on a cluster": {"on_each_member's_sign": {"agree": 4, "disagree": 0}, "on_each_pair's_order": {"agree": 3, "disagree": 0, "too_close_to_tell": 3}}, "all methods": {"on_each_member's_sign": {"agree": 0, "disagree": 4}, "on_each_pair's_order": {"agree": 0, "disagree": 3, "too_close_to_tell": 3}}, "HSE06-D3(BJ) against r²SCAN+rVV10": {"on_each_member's_sign": {"agree": 4, "disagree": 0}, "on_each_pair's_order": {"agree": 3, "disagree": 0, "too_close_to_tell": 3}, "mean_difference": -0.0725, "mean_absolute_difference_as_percent_of_the_mean_size": 15.1, "mean_absolute_difference_in_changes_between_members_as_percent_of_their_mean_size": 25.9}, "rev-vdW-DF2 against r²SCAN+rVV10": {"on_each_member's_sign": {"agree": 4, "disagree": 0}, "on_each_pair's_order": {"agree": 3, "disagree": 0, "too_close_to_tell": 3}, "mean_difference": 0.0375, "mean_absolute_difference_as_percent_of_the_mean_size": 7.8, "mean_absolute_difference_in_changes_between_members_as_percent_of_their_mean_size": 5.2}, "RPBE against r²SCAN+rVV10": {"on_each_member's_sign": {"agree": 0, "disagree": 4}, "on_each_pair's_order": {"agree": 0, "disagree": 3, "too_close_to_tell": 3}, "mean_difference": 0.733, "mean_absolute_difference_as_percent_of_the_mean_size": 152.6, "mean_absolute_difference_in_changes_between_members_as_percent_of_their_mean_size": 191.4}, "CCSD(T) on a cluster against r²SCAN+rVV10": {"on_each_member's_sign": {"agree": 3, "disagree": 0}, "on_each_pair's_order": {"agree": 2, "disagree": 0, "too_close_to_tell": 1}, "mean_difference": -0.0467, "mean_absolute_difference_as_percent_of_the_mean_size": 9.5, "mean_absolute_difference_in_changes_between_members_as_percent_of_their_mean_size": 21.1}, "ωB97M-V on a cluster against r²SCAN+rVV10": {"on_each_member's_sign": {"agree": 3, "disagree": 0}, "on_each_pair's_order": {"agree": 2, "disagree": 0, "too_close_to_tell": 1}, "mean_difference": -0.05, "mean_absolute_difference_as_percent_of_the_mean_size": 10.1, "mean_absolute_difference_in_changes_between_members_as_percent_of_their_mean_size": 26.3}}}, {"quantity": "the reaction energy, in eV", "methods_and_checks": [{"for": ["amorphous SiO₂ with 4.1 OH per nm²", "α-cristobalite SiO₂(101) with 4.9 single silanols per nm²", "β-Si₃N₄(0001) with 6.0 NH₂ and 6.0 NH per nm²"], "about": "Plane-wave PAW DFT on slabs in VASP 6.6.1, with no zero-point terms. A learned potential proposed the structures, r²SCAN+rVV10 converged them, and any other method is a single point on those. This sort of step missed our check against measurements. Against 4 measured apparent activation energies, of silanes with silica's OH and of water with Al–CH₃, with zero-point terms added, r²SCAN+rVV10 was off by 0.27 eV on average (31% of their mean size), and too low in 2. On the same structures the error was 0.26 eV (30%) in HSE06-D3(BJ), 0.28 eV (33%) in rev-vdW-DF2, 0.48 eV (56%) in RPBE. Of 5 differences over 0.3 eV between those cases, r²SCAN+rVV10 had the right sign in 3, and was off by 0.45 eV (55%) on average. One reference was measured in supercritical CO₂, and one is our slope through two measured rates. No barrier of a metal precursor, or on a nitride, was checked. As a rough test of energies, one molecule's ligand exchanges in r²SCAN+rVV10 released this share of a whole cycle's measured heat, which includes the film's condensation: 72% for Al₂O₃. These checks, and any counts of repeated searches, are from calculations in our DFT code, another code. On our DFT code's structures for 81 cases, VASP's barriers and energies differed from that code's by a mean 0.016 eV in r²SCAN+rVV10 (1.4% of their mean size), by 0.009 eV or less in HSE06-D3(BJ) and RPBE (under 1%), and by 0.031 eV in rev-vdW-DF2 (3%). In the 38 quickest of 64 cases that were repeated whole, r²SCAN+rVV10's values differed by a median 0.013 eV (1%). But three of those searches ended with another path or site, and had values up to fourfold, or 1.5 eV, apart. RPBE has no dispersion term, so can put a state that dispersion binds, as it does a large adsorbed molecule, far too high. The methods' agreement is therefore also counted without it. A value “on a cluster” is a hybrid's on the slab, corrected to the named method on a cluster that is cut from it, and so isn't independent of that hybrid's."}, {"for": ["hydroxylated α-Al₂O₃(0001), with 15.3 bridging OH per nm²"], "about": "Plane-wave PAW DFT on slabs in VASP 6.6.1, with no zero-point terms. A learned potential proposed the structures, r²SCAN+rVV10 converged them, and any other method is a single point on those. This sort of step missed our check against measurements. Against 4 measured apparent activation energies, of silanes with silica's OH and of water with Al–CH₃, with zero-point terms added, r²SCAN+rVV10 was off by 0.27 eV on average (31% of their mean size), and too low in 2. On the same structures the error was 0.26 eV (30%) in HSE06-D3(BJ), 0.28 eV (33%) in rev-vdW-DF2, 0.48 eV (56%) in RPBE. Of 5 differences over 0.3 eV between those cases, r²SCAN+rVV10 had the right sign in 3, and was off by 0.45 eV (55%) on average. One reference was measured in supercritical CO₂, and one is our slope through two measured rates. No barrier of a metal precursor, or on a nitride, was checked. As a rough test of energies, one molecule's ligand exchanges in r²SCAN+rVV10 released this share of a whole cycle's measured heat, which includes the film's condensation: 72% for Al₂O₃. These checks, and any counts of repeated searches, are from calculations in our DFT code, another code. On our DFT code's structures for 81 cases, VASP's barriers and energies differed from that code's by a mean 0.016 eV in r²SCAN+rVV10 (1.4% of their mean size), by 0.009 eV or less in HSE06-D3(BJ) and RPBE (under 1%), and by 0.031 eV in rev-vdW-DF2 (3%). In the 38 quickest of 64 cases that were repeated whole, r²SCAN+rVV10's values differed by a median 0.013 eV (1%). But three of those searches ended with another path or site, and had values up to fourfold, or 1.5 eV, apart. RPBE has no dispersion term, so can put a state that dispersion binds, as it does a large adsorbed molecule, far too high. The methods' agreement is therefore also counted without it."}], "members": [{"member": "amorphous SiO₂ with 4.1 OH per nm²", "note": "In RPBE another of its products lies lower. It lies at whichever site of one amorphous patch its own search chose, so a difference from another member can be that of their sites.", "r²SCAN+rVV10": -1.62, "HSE06-D3(BJ)": -1.61, "rev-vdW-DF2": -1.52, "RPBE": -0.95}, {"member": "hydroxylated α-Al₂O₃(0001), with 15.3 bridging OH per nm²", "r²SCAN+rVV10": -1.2, "HSE06-D3(BJ)": -1.24, "rev-vdW-DF2": -1.08, "RPBE": -0.14}, {"member": "α-cristobalite SiO₂(101) with 4.9 single silanols per nm²", "r²SCAN+rVV10": -1.58, "CCSD(T) on a cluster": -1.69, "HSE06-D3(BJ)": -1.6, "rev-vdW-DF2": -1.48, "RPBE": -1.0, "ωB97M-V on a cluster": -1.67}, {"member": "β-Si₃N₄(0001) with 6.0 NH₂ and 6.0 NH per nm²", "r²SCAN+rVV10": -0.97, "CCSD(T) on a cluster": -1.11, "HSE06-D3(BJ)": -1.06, "rev-vdW-DF2": -0.9, "RPBE": -0.25, "ωB97M-V on a cluster": -1.08}], "agreement": {"margin": 0.03, "all methods but RPBE and CCSD(T) on a cluster and ωB97M-V on a cluster": {"on_each_member's_sign": {"agree": 4, "disagree": 0}, "on_each_pair's_order": {"agree": 5, "disagree": 0, "too_close_to_tell": 1}}, "all methods": {"on_each_member's_sign": {"agree": 4, "disagree": 0}, "on_each_pair's_order": {"agree": 4, "disagree": 2}}, "HSE06-D3(BJ) against r²SCAN+rVV10": {"on_each_member's_sign": {"agree": 4, "disagree": 0}, "on_each_pair's_order": {"agree": 5, "disagree": 0, "too_close_to_tell": 1}, "mean_difference": -0.035, "mean_absolute_difference_as_percent_of_the_mean_size": 3.0, "mean_absolute_difference_in_changes_between_members_as_percent_of_their_mean_size": 13.7}, "rev-vdW-DF2 against r²SCAN+rVV10": {"on_each_member's_sign": {"agree": 4, "disagree": 0}, "on_each_pair's_order": {"agree": 6, "disagree": 0}, "mean_difference": 0.0975, "mean_absolute_difference_as_percent_of_the_mean_size": 7.3, "mean_absolute_difference_in_changes_between_members_as_percent_of_their_mean_size": 6.4}, "RPBE against r²SCAN+rVV10": {"on_each_member's_sign": {"agree": 4, "disagree": 0}, "on_each_pair's_order": {"agree": 4, "disagree": 2}, "mean_difference": 0.758, "mean_absolute_difference_as_percent_of_the_mean_size": 56.4, "mean_absolute_difference_in_changes_between_members_as_percent_of_their_mean_size": 63.9}, "CCSD(T) on a cluster against r²SCAN+rVV10": {"on_each_member's_sign": {"agree": 2, "disagree": 0}, "on_each_pair's_order": {"agree": 1, "disagree": 0}, "mean_difference": -0.125, "mean_absolute_difference_as_percent_of_the_mean_size": 9.8, "mean_absolute_difference_in_changes_between_members_as_percent_of_their_mean_size": 4.9}, "ωB97M-V on a cluster against r²SCAN+rVV10": {"on_each_member's_sign": {"agree": 2, "disagree": 0}, "on_each_pair's_order": {"agree": 1, "disagree": 0}, "mean_difference": -0.1, "mean_absolute_difference_as_percent_of_the_mean_size": 7.8, "mean_absolute_difference_in_changes_between_members_as_percent_of_their_mean_size": 3.3}}}]}